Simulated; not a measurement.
{"formula": "BaTiO3", "space_group": "Pm-3m", "property": "thermal expansion", "method": {"name": "harmonic phonons by finite displacements in r²SCAN", "program": "Our DFT code for the forces and phonopy 4.13 for the interpolation, with our own scripts for the force constants and sums", "known_error": "In our tests of r²SCAN, 11 of 136 crystals with a measured structure had an imaginary mode, and in 7 crystals whose lowest mode was at 20i to 73i cm⁻¹, VASP's lay within 9 cm⁻¹ of it."}, "notes": ["The remaining notes are on the crystal's structure and ground state.", "A measured crystal that otherwise matches it is reported with a distortion to a lower symmetry, which the calculated one lacks.", "The crystal lies 9 meV per atom above another structure of this formula, a measured one (COD 9016624) in space group R3m.", "A real form can lie above another if it is made at high pressure or temperature. DFT can also misrank two forms, as r²SCAN puts rutile above anatase, and hcp Co above bcc.", "The gap in r²SCAN is typically 20 to 30% too narrow, by our tests."], "caution": "Some of these results are doubtful; see the notes after them.", "structure": {"cell": {"a": 3.994}, "sites": [["Ba", "1a", 0, 0, 0], ["Ti", "1b", 0.5, 0.5, 0.5], ["O", "3c", 0, 0.5, 0.5]], "relaxed_in": "r²SCAN", "starting_structure": "a calculated one from the Materials Project"}, "values": {"mean_linear_expansion_at_300_K_1e-6_per_K": null}, "ground_state": {"method": "r²SCAN", "program": "our DFT code", "energy_above_hull_meV_per_atom": 9, "magnetic_order": "none"}, "notes_on_the_results": {"notes": ["No expansion was calculated, since the quasi-harmonic approximation needs every phonon to be real.", "There are imaginary modes at 4 of the 6 wavevectors that were calculated. The lowest calculated mode is 226i cm⁻¹ at Γ. It has 55% of its kinetic energy on O and 45% on Ti. So the crystal would distort at 0 K, unless zero-point motion prevents it. Heat can make such a structure stable, which harmonic phonons can't show."]}, "run_times": {"this_property": ["Our DFT code, r²SCAN single point, 5 runs (5 atoms, 8×8×8 k-mesh): 7 to 43 s each on 4 vCPUs (Intel Xeon), summing to 3.0 min.", "Our DFT code, r²SCAN single point, 11 runs: from 9 s (10 atoms, 256 k-points) to 47 s (20 atoms, 128 k-points) on 16 vCPUs (Intel Xeon), summing to 3.4 min.", "Our DFT code, r²SCAN DFPT permittivity and Born charges with their ground state (5 atoms, 256 k-points, 256-point k-mesh for the field's response in a reduced basis): 1.8 min on 4 vCPUs (Intel Xeon).", "phonopy, phonon spectrum and thermal properties from given force constants (5 atoms): 3 s on 4 vCPUs (AMD EPYC).", "phonopy, phonon density of states from given force constants (5 atoms): 3 s on 4 vCPUs (AMD EPYC).", "Together these used 73 vCPU-minutes."]}}